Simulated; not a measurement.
{"formula": "Sr8Cr3RuO16", "space_group": "I422", "property": "electric field gradients and quadrupole couplings", "method": {"name": "r²SCAN+U (U = 1 eV on Cr)", "program": "dft", "known_error": "In our tests on 74 crystals, none a known magnet or with a U, 83 quadrupole couplings lay typically 10% from the measured ones, but small ones can be far off, and in four salts with nearly degenerate d orbitals Fe's Mössbauer splittings were mostly 1.6 to 3 times too large."}, "notes": ["The gradients are for atoms at rest. Vzz is the tensor's principal value of largest size. A coupling is the size of eQVzz/h, for the isotope's tabulated quadrupole moment Q (Stone, IAEA, INDC(NDS)-0833, 2021). A site's number counts its element's sites in the structure's order.", "The gradients are those of the magnetic state, whose order, uneven filling of the orbitals or slight distortion can give a site a gradient or an asymmetry that the structure's symmetry forbids. Where it makes a site's atoms differ, the largest is given. An NQR line leaves out the hyperfine field of that order, which would split it.", "The remaining notes are on the crystal's structure and ground state.", "r²SCAN+U can choose the wrong magnetic order, or give one to a crystal that really has none.", "With a U, an order of the d orbitals can distort a crystal far more than it really does."], "caution": "The crystal's structure or ground state is in some doubt; see the notes after the results.", "structure": {"cell": {"a": 5.433, "c": 25.07}, "sites": [["Sr", "4e", 0, 0, 0.1787], ["Sr", "4e", 0, 0, 0.3199], ["Sr", "8f", 0, 0.5, 0.0738], ["Cr", "2a", 0, 0, 0], ["Cr", "4d", 0, 0.5, 0.25], ["Ru", "2b", 0, 0, 0.5], ["O", "4e", 0, 0, 0.0807], ["O", "4e", 0, 0, 0.4197], ["O", "8f", 0, 0.5, 0.173], ["O", "8g", 0.2507, 0.2507, 0], ["O", "8j", 0.2444, 0.7444, 0.25]], "relaxed_in": "r²SCAN+U (U = 1 eV on Cr)", "starting_structure": "a guess, made by putting other elements into another crystal's structure, and relaxing or resizing it with learned potentials"}, "values": {"sites": {"Sr1": {"Vzz_1e21_V_per_m2": -4.58, "asymmetry": 0.0, "isotope": "87Sr", "quadrupole_coupling_size_MHz": 33.8, "highest_NQR_line_MHz": 5.63}, "Sr2": {"Vzz_1e21_V_per_m2": -2.45, "asymmetry": 0.0, "isotope": "87Sr", "quadrupole_coupling_size_MHz": 18.0, "highest_NQR_line_MHz": 3.01}, "Sr3": {"Vzz_1e21_V_per_m2": 2.61, "asymmetry": 0.79, "isotope": "87Sr", "quadrupole_coupling_size_MHz": 19.2, "highest_NQR_line_MHz": 3.04}, "Cr1": {"Vzz_1e21_V_per_m2": -1.73, "asymmetry": 0.01, "isotope": "53Cr", "quadrupole_coupling_size_MHz": 6.26, "highest_NQR_line_MHz": 3.13}, "Cr2": {"Vzz_1e21_V_per_m2": -6.41, "asymmetry": 0.1, "isotope": "53Cr", "quadrupole_coupling_size_MHz": 23.2, "highest_NQR_line_MHz": 11.6}, "Ru": {"Vzz_1e21_V_per_m2": 3.21, "asymmetry": 0.0, "isotope": "101Ru", "quadrupole_coupling_size_MHz": 35.7, "highest_NQR_line_MHz": 10.7}, "O1": {"Vzz_1e21_V_per_m2": 3.26, "asymmetry": 0.0, "Vzz_axis": "along c (towards a neighbouring Cr)", "isotope": "17O", "quadrupole_coupling_size_MHz": 2.02, "highest_NQR_line_MHz": 0.605}, "O2": {"Vzz_1e21_V_per_m2": 6.95, "asymmetry": 0.0, "Vzz_axis": "along c (towards a neighbouring Ru)", "isotope": "17O", "quadrupole_coupling_size_MHz": 4.3, "highest_NQR_line_MHz": 1.29}, "O3": {"Vzz_1e21_V_per_m2": 3.3, "asymmetry": 0.63, "Vzz_axis": "along c (towards a neighbouring Cr)", "isotope": "17O", "quadrupole_coupling_size_MHz": 2.05, "highest_NQR_line_MHz": 0.575}, "O4": {"Vzz_1e21_V_per_m2": 7.54, "asymmetry": 0.19, "Vzz_axis": "at right angles to c (along its bonds to Cr and Ru)", "isotope": "17O", "quadrupole_coupling_size_MHz": 4.67, "highest_NQR_line_MHz": 1.39}, "O5": {"Vzz_1e21_V_per_m2": 7.1, "asymmetry": 0.46, "Vzz_axis": "at right angles to c (towards a neighbouring Cr)", "isotope": "17O", "quadrupole_coupling_size_MHz": 4.39, "highest_NQR_line_MHz": 1.27}}}, "ground_state": {"method": "r²SCAN+U", "program": "dft", "energy_above_hull_meV_per_atom": 0, "magnetic_order": "ferrimagnetic"}, "notes_on_the_results": {"notes": ["By Löwdin's projections, O2's p orbital along the axis of Vzz holds 1.53 electrons, and the two across it 1.71 each on average; O4's p orbital along the axis of Vzz holds 1.53 electrons, and the two across it 1.71 each on average; O5's p orbital along the axis of Vzz holds 1.55 electrons, and the two across it 1.70 each on average. These counts move charge from anions to cations, so they compare only between sites with like neighbours, and to about 0.03 electron. In our tests an imbalance of under 0.2 electron followed the gradient poorly.", "The remaining notes are on the crystal's structure and ground state.", "The crystal's structure is within 0.1 Å of space group I4/mmm.", "The crystal's relaxation began in space group I4/mmm with 28 atoms in the primitive cell, and didn't keep that symmetry.", "The electrons with a U may settle in several states, and this is the lowest that a search found in this cell.", "The crystal has moments on Ru, which has no U, and in our tests on such compounds the gap in r²SCAN+U was typically a third of HSE06's.", "The ground state leaves out spin–orbit coupling, which is strong on Ru, and can change or remove the moments, and with them the order and any gap."]}, "run_times": {"this_property": ["r²SCAN+U single point with electric field gradients (28 atoms, 100 k-points, spin-polarised): 93 s on 16 vCPUs (AMD EPYC).", "r²SCAN+U single point (28 atoms, 100 k-points, spin-polarised): 1.8 min on 16 vCPUs (AMD EPYC).", "Together these used 53 vCPU-minutes."]}}